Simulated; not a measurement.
{"formula": "Ti2Zn", "space_group": "I4/mmm", "property": "surface energy and work function", "of": {"face": "(1 0 1)", "termination": "Ti, with Zn at 0.98 Å beneath it as cut"}, "method": {"name": "r²SCAN on a slab", "program": "dft", "known_error": "In our r²SCAN tests, work functions were 0.2 eV too low on average and up to 0.7 (37 faces of 16 crystals), and five elements' mean surface energies within 21% of measurement; compounds' are untested."}, "notes": ["The surface stress is rough: in our test on one face of a metal, it went from 0.8 to 1.9 N/m with the mesh and the thickness.", "The cut breaks 30.1 Ti–Ti (2.81 to 3.45 Å), 24.1 Ti–Zn (2.75 Å) and 6.0 Zn–Zn (3.02 Å) bonds per nm², for the two new faces together.", "The slab is bare and stoichiometric. A learned potential (PET-OMat) chose its cut and starting positions, from which r²SCAN relaxed it. A reconstruction may have been missed, and no other thickness was tried."], "structure": {"cell": {"a": 3.023, "c": 10.554}, "sites": [["Ti", "4e", 0, 0, 0.3364], ["Zn", "2a", 0, 0, 0]], "relaxed_in": "r²SCAN", "starting_structure": "a calculated one from the Materials Project", "slab": {"atoms": 18, "thickness_A": 17.4, "surface_cell": {"a": 3.02, "b": 5.69, "gamma": 105.4}}}, "values": {"surface_energy_J_per_m2": 2.1, "work_function_eV": 3.43, "tensile_surface_stress_averaged_over_directions_N_per_m": 4.1, "outer_atoms_move_out_from_slab_middle_A": {"Ti": -0.21}}, "ground_state": {"method": "r²SCAN", "program": "dft", "energy_above_hull_meV_per_atom": 0, "magnetic_order": "none"}, "notes_on_the_results": {"notes": ["Another cut of this face gives 2.17 J/m²."]}, "run_times": {"this_property": ["The learned potential PET-OMat, first guess at the structure, which DFT may not use (3 atoms): 7 s on 4 vCPUs (AMD EPYC).", "The learned potential PET-OMat, screening and relaxations of candidate slabs, 3 runs (at most 112 atoms): from 32 s (1 face) to 93 s (13 faces) on 16 vCPUs (AMD EPYC), summing to 2.9 min.", "r²SCAN relaxation in a fixed cell (9 atoms, 144 k-points, cell with vacuum, 4 steps): 21 s on 4 vCPUs (AMD EPYC).", "r²SCAN relaxation in a fixed cell, 3 runs (cell with vacuum): from 29 s (18 atoms, 84 k-points, 4 steps) to 59 s (36 atoms, 48 k-points, 5 steps) on 16 vCPUs (AMD EPYC), summing to 2.0 min.", "r²SCAN single point, 5 runs: from 23 s (9 atoms, 324 k-points, cell with vacuum) to 58 s (3 atoms, 4,140 k-points) on 4 vCPUs (AMD EPYC), summing to 3.2 min.", "r²SCAN single point, 3 runs (cell with vacuum): from 36 s (18 atoms, 180 k-points) to 52 s (36 atoms, 90 k-points) on 16 vCPUs (AMD EPYC), summing to 2.2 min.", "Together these used 2.1 vCPU-hours.", "These runs were for 4 cuts of its faces together."]}}